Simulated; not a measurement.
{"formula": "TlPuTeO6", "space_group": "C2/m", "property": "effective masses", "method": {"name": "r²SCAN without spin–orbit coupling or phonons, as the bare bands' conductivity masses, averaged over each edge's carriers at 300 K", "program": "The DFT code and BoltzTraP2 26.3.1"}, "notes": ["A carrier's mass is the harmonic mean over directions.", "The distance to the next band is the least at one k-point, among the states within 0.1 eV of the edge.", "The moments are held in their order, which a real crystal may have lost at 300 K. Another order, even of nearly the same energy, can halve or double a heavy mass.", "Values are capped at 50 mₑ. A heavier mass is only rough, and the interpolation's noise can make it far too light.", "In reality an actinide's 5f bands are much changed by spin–orbit coupling and by correlation, which are left out, so the figures for any edge that is made of them are only a rough guide.", "The remaining notes are on the crystal's structure and ground state.", "A partly filled 5f shell has several states in r²SCAN, and a calculation can end in one that is up to 0.1 eV per atom above the lowest, with another gap and another ranking of the magnetic orders. An order of the 5f electrons can distort a crystal far more here than it really does: in our tests it strained a cubic one by 3.5%.", "r²SCAN puts the filled 5f levels of plutonium too high and the empty ones too low, so the real gap may be much wider than r²SCAN's, as it was by 1.5 to 2 eV in our tests of three dioxides.", "r²SCAN can choose the wrong magnetic order, or give one to a crystal that really has none."], "caution": "Some of these results are doubtful; see the notes after them.", "structure": {"cell": {"a": 13.021, "b": 7.739, "c": 7.37, "beta": 124.35}, "sites": [["Tl", "4i", 0.3233, 0, 0.5361], ["Pu", "4e", 0.25, 0.25, 0], ["Te", "2a", 0, 0, 0], ["Te", "2c", 0, 0, 0.5], ["O", "4i", 0.06, 0, 0.3095], ["O", "4i", 0.3195, 0, 0.0804], ["O", "8j", 0.1215, 0.1758, 0.6633], ["O", "8j", 0.1207, 0.1767, 0.0779]], "relaxed_in": "r²SCAN", "starting_structure": "a calculated one from the Alexandria database"}, "values": {"electron_mass_mₑ": 3.1, "electron_masses_by_direction_mₑ": {"along b": 1.1, "at 21° from the normal to the ab plane": 14, "at 2° from [10−1]": "over 50"}, "electron_density_of_states_mass_mₑ": 5.1, "effective_density_of_conduction_states_at_300_K_per_cm3": 2.9e+20, "distance_to_the_next_conduction_band_of_its_spin_eV": 0.27, "hole_mass_mₑ": 3.8, "hole_masses_by_direction_mₑ": {"at 22° from the normal to the ab plane": 1.6, "along b": 5.5, "at 2° from [10−1]": "over 50"}, "hole_density_of_states_mass_mₑ": 4.6, "effective_density_of_valence_states_at_300_K_per_cm3": 2.4e+20, "distance_to_the_next_valence_band_of_its_spin_eV": 0.08}, "ground_state": {"method": "r²SCAN", "program": "dft", "energy_above_hull_meV_per_atom": 70, "magnetic_order": "antiferromagnetic"}, "notes_on_the_results": {"notes": ["Electrons: 1.13 mₑ along b, 14.0 at 21° from the normal to the ab plane and 1500 at 2° from [10−1], with a harmonic mean of 3.13. Their density-of-states mass, with all bands and valleys, is 5.08 mₑ. At the edge's own wavevector, the next band of its spin lies 0.41 eV higher. Among the states within 0.1 eV of the edge, that vertical distance falls to about 0.27 eV.", "Holes: 1.65 mₑ at 22° from the normal to the ab plane, 5.51 along b and 110 at 2° from [10−1], with a harmonic mean of 3.76. Their density-of-states mass, with all bands and valleys, is 4.56 mₑ. At the edge's own wavevector, the next band of its spin lies 0.31 eV lower. Among the states within 0.1 eV of the edge, that vertical distance falls to about 0.08 eV.", "The gap of these bands, 0.72 eV, is well under HSE06's, 2.17, so their edges may be other states than the real ones, or have other shapes.", "The magnetic cell is twice as large as the crystal's primitive cell. That folds the bands, so the next band can be the same one, brought from another wavevector.", "The remaining notes are on the crystal's structure and ground state.", "The crystal's relaxation began in space group Imma with 18 atoms in the primitive cell, and didn't keep that symmetry.", "The ground state's moments on plutonium are the spins alone, without the orbital moments that spin–orbit coupling brings. The real moments on plutonium, and their order, may be quite different, or they may vanish.", "The ground state's band edges weren't searched for again with spin–orbit coupling, so its gap with that may be too wide."], "on_the_method": {"known_error": "We have no test on magnets or on bands as narrow as its electrons' and holes', whose masses depend strongly on the functional, and whose real carriers often hop as small polarons."}}, "run_times": {"this_property": ["r²SCAN single point with band energies, 5 runs (36 atoms, 64 k-points, spin-polarised): from 11 min (bands at 224 k-points) to 15 min (bands at 320 k-points) on 16 vCPUs (Intel Xeon), summing to 64 min.", "BoltzTraP2, band interpolation and Boltzmann transport (36 atoms, 16 bands, 468 irreducible k-points): 6 s on 4 vCPUs (Intel Xeon).", "Together these used 17 vCPU-hours."]}}